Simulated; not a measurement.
{"material": "In₀.₁₈₇₅Al₀.₀₆₂₅Ga₀.₇₅N/Al₀.₃₇₅Ga₀.₆₂₅N on GaN(0001)", "family": "junctions of wurtzite nitrides and oxides", "design": {"substrate": "GaN", "face": "0001", "first": "In0.1875Al0.0625Ga0.75N", "second": "Al0.375Ga0.625N"}, "junction": "In₀.₁₈₇₅Al₀.₀₆₂₅Ga₀.₇₅N/Al₀.₃₇₅Ga₀.₆₂₅N on GaN(0001)", "substrate": "GaN", "face": "0001", "method": "VASP. Each layer is strained to the substrate's lattice and relaxed in r²SCAN+rVV10. Its band edges are HSE06's, plus the shift that spin–orbit coupling gives the valence edge in r²SCAN. A superlattice of the two, relaxed in r²SCAN, lines them up. An alloy's conduction edge is the centre of its lowest unfolded valley.", "check_against_measurements": {"summary": "Against ten measured wurtzite junctions, all with GaN or ZnO as one side, changes in the barrier for holes were worse than predicting none. That comes from ScAlN on GaN, which missed a second-hand value (Jin et al., 2020, as quoted by Lonergan et al., 2026) by 0.79 eV. Our DFT code gives the same barrier within 0.01, and the cause is unchecked. Scandium was left out of these rules after that was seen. The other nine missed by 0.07 on average, where their measured barriers average only 0.11 and none is over 0.25, so they miss the bar too. Of four barriers for electrons, two came out at about half the measured value, and one at over twice it. Larger barriers are unchecked, and the gaps weren't scored.", "properties": {"barrier for electrons": {"bar": "missed, with only four measured junctions against the six needed, which were 0.18 eV off on barriers that average 0.33", "least_change_taken_as_resolved": "0.35 eV"}, "barrier for holes": {"bar": "missed, with an error in a change of 0.25 eV, or 0.09 without one junction with scandium, where predicting no change has 0.17 and the bar is half of that", "least_change_taken_as_resolved": "0.35 eV"}}, "failed": {"barrier for holes, counting one junction with scandium, which was then left out of the family": "an error in a change of 0.25 eV, against a bar of 0.09 and 0.17 for predicting no change"}}, "limits": "The atoms are at rest and the interfaces abrupt. Each layer is taken as coherent and uniform, whether or not it could be grown so. This method's gaps are mostly too small, by up to about 0.3 eV in cubic III–V compounds, 0.5 in cubic II–VI ones and 0.9 in ZnO, so it can close a narrow gap that is really open. On this polar face the layers' polarisation gives them fields. The barriers are the steps at the interfaces, without those. An alloy's small cell can split its top valence bands without any strain, which lifts its valence edge. The small cell also mixes the valleys, so the conduction edge can lie 0.3 eV above the cell's lowest level, and is then uncertain by about 0.1. The line-up is the mean over two cuts of the alloy's cell, of which the first is shown.", "definition": "A barrier is the step in energy that a carrier meets in passing from the first layer into the second, as the mean of the superlattice's two interfaces. For electrons it is the second layer's conduction edge less the first's, and for holes the first layer's valence edge less the second's.", "barriers_eV": {"HSE06": {"electrons": 0.839, "holes": 0.393}, "HSE06 with spin–orbit coupling": {"electrons": 0.839, "holes": 0.389}}, "alignment_as_calculated": "of type I, with both carriers in the first layer", "fields_along_0001_in_the_superlattices_layers_MV_per_cm": [-2.9, 3.3], "first_layer": {"material": "In0.1875Al0.0625Ga0.75N", "cell": "one special quasirandom structure of 32 atoms", "unstrained_a_by_Vegards_law_A": 3.245, "mean_strain_in_plane_percent": -1.94, "strain_along_growth_axis_percent": 1.11, "mean_tensile_stress_in_plane_GPa": -8.4, "mean_bond_lengths_A": {"Al–N": 1.894, "Ga–N": 1.944, "In–N": 2.088}, "band_gap_eV": {"HSE06": 2.649, "HSE06 with spin–orbit coupling": 2.653}, "HSE06_valleys_above_conduction_edge_eV": {"Γ": [0.0], "U": [2.33, 2.34, 2.35], "K": [3.19], "M": [3.55, 3.54, 3.59]}, "r2SCAN_splitting_of_top_two_valence_bands_by_strain_and_the_cells_low_symmetry_eV": 0.021, "structure_before_relaxing": {"cell_A": [[6.364, 0.0, 0.0], [-3.182, 5.511, 0.0], [0.0, 0.0, 10.661]], "symbols": ["In", "N", "Ga", "N", "Ga", "N", "Ga", "N", "Al", "N", "Ga", "N", "Ga", "N", "Ga", "N", "Ga", "N", "Ga", "N", "Ga", "N", "In", "N", "Ga", "N", "Ga", "N", "In", "N", "Ga", "N"], "positions_A": [[0.0, 1.837, 1.333], [0.0, 1.837, 3.331], [1.591, 0.919, 3.998], [1.591, 0.919, 0.666], [0.0, 1.837, 6.663], [0.0, 1.837, 8.662], [1.591, 0.919, 9.328], [1.591, 0.919, 5.997], [-1.591, 4.593, 1.333], [-1.591, 4.593, 3.331], [0.0, 3.674, 3.998], [0.0, 3.674, 0.666], [-1.591, 4.593, 6.663], [-1.591, 4.593, 8.662], [0.0, 3.674, 9.328], [0.0, 3.674, 5.997], [3.182, 1.837, 1.333], [3.182, 1.837, 3.331], [4.773, 0.919, 3.998], [4.773, 0.919, 0.666], [3.182, 1.837, 6.663], [3.182, 1.837, 8.662], [4.773, 0.919, 9.328], [4.773, 0.919, 5.997], [1.591, 4.593, 1.333], [1.591, 4.593, 3.331], [3.182, 3.674, 3.998], [3.182, 3.674, 0.666], [1.591, 4.593, 6.663], [1.591, 4.593, 8.662], [3.182, 3.674, 9.328], [3.182, 3.674, 5.997]]}, "structure_after_relaxing": {"cell_A": [[6.364, 0.0, 0.0], [-3.182, 5.511, 0.0], [0.0, 0.0, 10.653]], "symbols": ["In", "N", "Ga", "N", "Ga", "N", "Ga", "N", "Al", "N", "Ga", "N", "Ga", "N", "Ga", "N", "Ga", "N", "Ga", "N", "Ga", "N", "In", "N", "Ga", "N", "Ga", "N", "In", "N", "Ga", "N"], "positions_A": [[0.049, 1.839, 1.407], [0.008, 1.83, 3.506], [1.601, 0.89, 4.04], [1.69, 0.822, 0.583], [0.002, 1.854, 6.611], [0.095, 1.904, 8.577], [1.605, 0.924, 9.271], [1.597, 0.902, 5.995], [-1.579, 4.6, 1.306], [-1.589, 4.607, 3.225], [-0.032, 3.691, 4.002], [-0.04, 3.785, 0.636], [-1.599, 4.58, 6.66], [-1.601, 4.585, 8.633], [-0.011, 3.681, 9.338], [-0.105, 3.643, 5.928], [3.158, 1.826, 1.375], [3.155, 1.829, 3.33], [4.748, 0.921, 4.009], [4.686, 0.867, 0.804], [3.176, 1.86, 6.619], [3.091, 1.915, 8.563], [4.764, 0.954, 9.365], [4.762, 1.018, 5.953], [1.58, 4.57, 1.37], [1.581, 4.581, 3.347], [3.205, 3.674, 3.946], [3.222, 3.681, 0.709], [1.604, 4.57, 6.669], [1.603, 4.487, 8.763], [3.195, 3.664, 9.375], [3.289, 3.629, 5.88]]}}, "second_layer": {"material": "Al0.375Ga0.625N", "cell": "one special quasirandom structure of 32 atoms", "unstrained_a_by_Vegards_law_A": 3.152, "mean_strain_in_plane_percent": 0.95, "strain_along_growth_axis_percent": -0.32, "mean_tensile_stress_in_plane_GPa": 4.6, "mean_bond_lengths_A": {"Al–N": 1.905, "Ga–N": 1.954}, "band_gap_eV": {"HSE06": 3.881, "HSE06 with spin–orbit coupling": 3.881}, "HSE06_valleys_above_conduction_edge_eV": {"Γ": [0.0], "U": [1.75, 1.75, 1.75], "K": [2.44], "M": [2.48, 2.48, 2.48]}, "r2SCAN_splitting_of_top_two_valence_bands_by_strain_and_the_cells_low_symmetry_eV": 0.099, "structure_before_relaxing": {"cell_A": [[6.364, 0.0, 0.0], [-3.182, 5.511, 0.0], [0.0, 0.0, 10.146]], "symbols": ["Al", "N", "Ga", "N", "Ga", "N", "Al", "N", "Ga", "N", "Al", "N", "Ga", "N", "Ga", "N", "Ga", "N", "Ga", "N", "Ga", "N", "Al", "N", "Ga", "N", "Ga", "N", "Al", "N", "Al", "N"], "positions_A": [[0.0, 1.837, 1.268], [0.0, 1.837, 3.171], [1.591, 0.919, 3.805], [1.591, 0.919, 0.634], [0.0, 1.837, 6.341], [0.0, 1.837, 8.244], [1.591, 0.919, 8.878], [1.591, 0.919, 5.707], [-1.591, 4.593, 1.268], [-1.591, 4.593, 3.171], [0.0, 3.674, 3.805], [0.0, 3.674, 0.634], [-1.591, 4.593, 6.341], [-1.591, 4.593, 8.244], [0.0, 3.674, 8.878], [0.0, 3.674, 5.707], [3.182, 1.837, 1.268], [3.182, 1.837, 3.171], [4.773, 0.919, 3.805], [4.773, 0.919, 0.634], [3.182, 1.837, 6.341], [3.182, 1.837, 8.244], [4.773, 0.919, 8.878], [4.773, 0.919, 5.707], [1.591, 4.593, 1.268], [1.591, 4.593, 3.171], [3.182, 3.674, 3.805], [3.182, 3.674, 0.634], [1.591, 4.593, 6.341], [1.591, 4.593, 8.244], [3.182, 3.674, 8.878], [3.182, 3.674, 5.707]]}, "structure_after_relaxing": {"cell_A": [[6.364, 0.0, 0.0], [-3.182, 5.511, 0.0], [0.0, 0.0, 10.171]], "symbols": ["Al", "N", "Ga", "N", "Ga", "N", "Al", "N", "Ga", "N", "Al", "N", "Ga", "N", "Ga", "N", "Ga", "N", "Ga", "N", "Ga", "N", "Al", "N", "Ga", "N", "Ga", "N", "Al", "N", "Al", "N"], "positions_A": [[-0.002, 1.834, 1.246], [-0.004, 1.877, 3.152], [1.586, 0.923, 3.79], [1.552, 0.937, 0.621], [-0.001, 1.841, 6.356], [0.001, 1.798, 8.308], [1.588, 0.919, 8.894], [1.592, 0.921, 5.737], [-1.595, 4.593, 1.25], [-1.559, 4.571, 3.209], [0.002, 3.669, 3.798], [0.002, 3.635, 0.662], [-1.585, 4.591, 6.354], [-1.621, 4.614, 8.312], [0.005, 3.674, 8.888], [0.036, 3.692, 5.708], [3.184, 1.838, 1.224], [3.185, 1.839, 3.176], [4.777, 0.92, 3.801], [4.812, 0.934, 0.611], [3.184, 1.835, 6.376], [3.182, 1.834, 8.344], [4.777, 0.913, 8.883], [4.772, 0.88, 5.758], [1.593, 4.595, 1.251], [1.557, 4.574, 3.203], [3.179, 3.675, 3.812], [3.179, 3.68, 0.59], [1.587, 4.592, 6.354], [1.622, 4.614, 8.257], [3.177, 3.679, 8.87], [3.148, 3.691, 5.768]]}}, "superlattice_before_relaxing": {"cell_A": [[6.364, 0.0, 0.0], [-3.182, 5.511, 0.0], [0.0, 0.0, 31.236]], "symbols": ["In", "N", "Ga", "N", "Ga", "N", "Ga", "N", "Al", "N", "Ga", "N", "Ga", "N", "Ga", "N", "Ga", "N", "Ga", "N", "Ga", "N", "In", "N", "Ga", "N", "Ga", "N", "In", "N", "Ga", "N", "In", "N", "Ga", "N", "Al", "N", "Ga", "N", "Ga", "N", "Ga", "N", "Ga", "N", "Ga", "N", "Al", "N", "Ga", "N", "Ga", "N", "Al", "N", "Ga", "N", "Al", "N", "Ga", "N", "Ga", "N", "Ga", "N", "Ga", "N", "Ga", "N", "Al", "N", "Ga", "N", "Ga", "N", "Al", "N", "Al", "N", "Al", "N", "Ga", "N", "Ga", "N", "Al", "N", "Ga", "N", "Ga", "N", "Ga", "N", "Ga", "N"], "positions_A": [[0.049, 1.839, 1.407], [0.008, 1.83, 3.506], [1.601, 0.89, 4.04], [1.69, 0.822, 0.583], [0.002, 1.854, 6.611], [0.095, 1.904, 8.577], [1.605, 0.924, 9.271], [1.597, 0.902, 5.995], [-1.579, 4.6, 1.306], [-1.589, 4.607, 3.225], [-0.032, 3.691, 4.002], [-0.04, 3.785, 0.636], [-1.599, 4.58, 6.66], [-1.601, 4.585, 8.633], [-0.011, 3.681, 9.338], [-0.105, 3.643, 5.928], [3.158, 1.826, 1.375], [3.155, 1.829, 3.33], [4.748, 0.921, 4.009], [4.686, 0.867, 0.804], [3.176, 1.86, 6.619], [3.091, 1.915, 8.563], [4.764, 0.954, 9.365], [4.762, 1.018, 5.953], [1.58, 4.57, 1.37], [1.581, 4.581, 3.347], [3.205, 3.674, 3.946], [3.222, 3.681, 0.709], [1.604, 4.57, 6.669], [1.603, 4.487, 8.763], [3.195, 3.664, 9.375], [3.289, 3.629, 5.88], [0.049, 1.839, 12.06], [0.008, 1.83, 14.158], [1.601, 0.89, 14.693], [1.69, 0.822, 11.235], [-1.579, 4.6, 11.959], [-1.589, 4.607, 13.878], [-0.032, 3.691, 14.655], [-0.04, 3.785, 11.289], [3.158, 1.826, 12.028], [3.155, 1.829, 13.983], [4.748, 0.921, 14.662], [4.686, 0.867, 11.457], [1.58, 4.57, 12.023], [1.581, 4.581, 14.0], [3.205, 3.674, 14.599], [3.222, 3.681, 11.362], [-0.002, 1.834, 17.226], [-0.004, 1.877, 19.132], [1.586, 0.923, 19.769], [1.552, 0.937, 16.6], [-0.001, 1.841, 22.336], [0.001, 1.798, 24.287], [1.588, 0.919, 24.874], [1.592, 0.921, 21.716], [-1.595, 4.593, 17.229], [-1.559, 4.571, 19.188], [0.002, 3.669, 19.777], [0.002, 3.635, 16.642], [-1.585, 4.591, 22.334], [-1.621, 4.614, 24.292], [0.005, 3.674, 24.867], [0.036, 3.692, 21.687], [3.184, 1.838, 17.203], [3.185, 1.839, 19.155], [4.777, 0.92, 19.781], [4.812, 0.934, 16.591], [3.184, 1.835, 22.356], [3.182, 1.834, 24.323], [4.777, 0.913, 24.862], [4.772, 0.88, 21.738], [1.593, 4.595, 17.23], [1.557, 4.574, 19.182], [3.179, 3.675, 19.792], [3.179, 3.68, 16.569], [1.587, 4.592, 22.333], [1.622, 4.614, 24.236], [3.177, 3.679, 24.849], [3.148, 3.691, 21.748], [-0.002, 1.834, 27.397], [-0.004, 1.877, 29.303], [1.586, 0.923, 29.94], [1.552, 0.937, 26.771], [-1.595, 4.593, 27.4], [-1.559, 4.571, 29.359], [0.002, 3.669, 29.948], [0.002, 3.635, 26.813], [3.184, 1.838, 27.374], [3.185, 1.839, 29.326], [4.777, 0.92, 29.952], [4.812, 0.934, 26.762], [1.593, 4.595, 27.401], [1.557, 4.574, 29.353], [3.179, 3.675, 29.963], [3.179, 3.68, 26.74]]}, "superlattice_after_relaxing": {"cell_A": [[6.364, 0.0, 0.0], [-3.182, 5.511, 0.0], [0.0, 0.0, 31.236]], "symbols": ["In", "N", "Ga", "N", "Ga", "N", "Ga", "N", "Al", "N", "Ga", "N", "Ga", "N", "Ga", "N", "Ga", "N", "Ga", "N", "Ga", "N", "In", "N", "Ga", "N", "Ga", "N", "In", "N", "Ga", "N", "In", "N", "Ga", "N", "Al", "N", "Ga", "N", "Ga", "N", "Ga", "N", "Ga", "N", "Ga", "N", "Al", "N", "Ga", "N", "Ga", "N", "Al", "N", "Ga", "N", "Al", "N", "Ga", "N", "Ga", "N", "Ga", "N", "Ga", "N", "Ga", "N", "Al", "N", "Ga", "N", "Ga", "N", "Al", "N", "Al", "N", "Al", "N", "Ga", "N", "Ga", "N", "Al", "N", "Ga", "N", "Ga", "N", "Ga", "N", "Ga", "N"], "positions_A": [[0.01, 1.845, 1.371], [0.012, 1.833, 3.481], [1.613, 0.896, 4.008], [1.685, 0.827, 0.663], [0.012, 1.857, 6.601], [0.099, 1.906, 8.575], [1.607, 0.925, 9.267], [1.602, 0.908, 5.976], [-1.569, 4.598, 1.318], [-1.577, 4.603, 3.233], [-0.02, 3.692, 3.988], [-0.031, 3.796, 0.613], [-1.595, 4.585, 6.637], [-1.599, 4.59, 8.623], [-0.012, 3.685, 9.324], [-0.097, 3.645, 5.919], [3.181, 1.824, 1.346], [3.181, 1.829, 3.312], [4.761, 0.928, 4.01], [4.685, 0.864, 0.655], [3.178, 1.865, 6.605], [3.089, 1.919, 8.558], [4.765, 0.959, 9.346], [4.77, 1.023, 5.956], [1.576, 4.592, 1.347], [1.588, 4.597, 3.332], [3.21, 3.677, 3.923], [3.218, 3.694, 0.742], [1.61, 4.572, 6.656], [1.605, 4.49, 8.757], [3.198, 3.668, 9.363], [3.292, 3.632, 5.866], [0.04, 1.844, 12.047], [-0.006, 1.831, 14.152], [1.592, 0.892, 14.675], [1.687, 0.822, 11.243], [-1.583, 4.599, 11.96], [-1.596, 4.597, 13.894], [-0.021, 3.69, 14.658], [-0.047, 3.788, 11.282], [3.158, 1.828, 12.022], [3.156, 1.829, 13.991], [4.746, 0.899, 14.653], [4.682, 0.87, 11.445], [1.576, 4.572, 11.998], [1.574, 4.576, 13.975], [3.181, 3.677, 14.605], [3.221, 3.682, 11.358], [-0.012, 1.836, 17.209], [-0.009, 1.878, 19.119], [1.578, 0.922, 19.776], [1.554, 0.921, 16.628], [-0.002, 1.837, 22.351], [0.001, 1.795, 24.297], [1.588, 0.918, 24.89], [1.589, 0.919, 21.72], [-1.599, 4.583, 17.247], [-1.564, 4.565, 19.197], [-0.001, 3.664, 19.787], [-0.015, 3.642, 16.609], [-1.584, 4.589, 22.349], [-1.619, 4.613, 24.302], [0.007, 3.671, 24.887], [0.036, 3.688, 21.692], [3.177, 1.836, 17.22], [3.179, 1.839, 19.164], [4.775, 0.916, 19.784], [4.792, 0.926, 16.614], [3.183, 1.83, 22.367], [3.183, 1.83, 24.329], [4.778, 0.911, 24.882], [4.772, 0.877, 21.738], [1.581, 4.585, 17.227], [1.553, 4.567, 19.178], [3.173, 3.673, 19.809], [3.179, 3.676, 16.567], [1.585, 4.59, 22.347], [1.621, 4.613, 24.245], [3.177, 3.676, 24.86], [3.146, 3.689, 21.759], [0.002, 1.832, 27.426], [0.004, 1.876, 29.337], [1.604, 0.91, 29.962], [1.554, 0.938, 26.783], [-1.596, 4.59, 27.41], [-1.563, 4.568, 29.354], [0.001, 3.686, 29.961], [0.005, 3.632, 26.828], [3.185, 1.841, 27.393], [3.185, 1.848, 29.337], [4.767, 0.911, 29.961], [4.815, 0.933, 26.779], [1.601, 4.59, 27.419], [1.57, 4.566, 29.366], [3.188, 3.676, 30.005], [3.181, 3.677, 26.742]]}, "run_times": ["r²SCAN+rVV10 relaxation of a strained layer in VASP, 2 runs (32 atoms): 1,183 to 2,213 s each on 16 vCPUs (AMD EPYC, Intel Xeon).", "r²SCAN and HSE06 levels of a strained layer in VASP, 2 runs (32 atoms): 1,514 to 3,284 s each on 16 vCPUs (AMD EPYC, Intel Xeon).", "r²SCAN levels of a strained layer, without and with spin–orbit coupling, in VASP, 2 runs (32 atoms): 858 to 893 s each on 16 vCPUs (AMD EPYC).", "r²SCAN relaxation of the superlattice in VASP, 2 runs (96 atoms): 1,792 to 2,664 s each on 60 vCPUs (AMD EPYC, Intel Xeon)."]}